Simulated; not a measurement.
{"formula": "LaPr2N3", "space_group": "Immm", "property": "refractive index and optical absorption", "method": {"name": "r²SCAN by independent particles, moved to HSE06's gap, without excitons, local fields, phonons or spin–orbit coupling", "program": "our DFT code", "known_error": "We have no test with 4f electrons held in the core, and in our tests on 54 other crystals with direct gaps over 1.2 eV, it missed the refractive index measured below the gap by 3% on average."}, "notes": ["The onsets share the error of HSE06's gap. In our tests on six semiconductors with 4f electrons in the core, HSE06's gap was narrower than the measured one, mostly an edge of absorption, by 0.35 eV on average and by up to 0.6.", "Coordinates of k are in the reciprocal axes of the conventional cell.", "The remaining notes are on the crystal's structure and ground state.", "Pr is calculated as trivalent, with its 4f electrons held in the core, so their moment and levels are left out. Its PAW file is pslibrary's, regenerated with an added f projector that was set by agreement with VASP."], "caution": "The crystal's structure or ground state is in some doubt; see the notes after the results.", "structure": {"cell": {"a": 3.708, "b": 5.243, "c": 11.134}, "sites": [["La", "2a", 0, 0, 0], ["Pr", "4i", 0, 0, 0.3329], ["N", "2d", 0.5, 0, 0.5], ["N", "4j", 0.5, 0, 0.1683]], "relaxed_in": "r²SCAN", "starting_structure": "a calculated one from the Alexandria database"}, "values": {"refractive_index_at_long_wavelengths": 3.65, "electronic_permittivity": 13.3, "refractive_index_at_589_nm": 2.64, "refractive_index_at_589_nm_by_polarisation": {"along a": 2.65, "along b": 2.63, "along c": 2.65}, "birefringence_at_long_wavelengths": 0.021, "birefringence_at_589_nm": 0.018, "abbe_number": null, "onset_of_direct_absorption_at_1_per_μm_eV": 0.68, "onset_above_band_gap_eV": 0.0, "onset_of_direct_absorption_at_10_per_μm_eV": 0.78, "direct_absorption_at_589_nm_per_μm": 22, "efficiency_of_an_ideal_solar_cell_0.5_μm_thick_by_direct_absorption_percent": 22.5}, "ground_state": {"method": "r²SCAN", "program": "our DFT code", "energy_above_hull_meV_per_atom": 4, "magnetic_order_without_4f_moments": "none"}, "notes_on_the_results": {"notes": ["Every transition is moved up by 0.46 eV, which makes the least direct gap 0.68 eV, as in HSE06. That is also its band gap, to within 0.02 eV.", "The transition across r²SCAN's least direct gap, at the zone-boundary point k = (0.5, 0, 0.5), is allowed: its Kane energy 2|p|²/m is 1.78 eV, as a mean over polarisations (1.3 along a, 2.8 along b and 1.3 along c). That is summed over the 2 transitions within about 0.03 eV of the lowest.", "The polarisations' onsets lie close together: their spread, from where one reaches 1 per μm to where all do, is 0.01 eV.", "Up to 8 eV, the mean ε₂, smoothed by 0.1 eV, has a peak of 11 at 0.9 eV.", "Light of 589 nm lies above the direct gap, so the index there is the real part of a complex one, which we haven't tested and which can change fast with the wavelength. The mean index doesn't rise from 656 nm to 486, where it is 2.71 and 2.55, so it has no Abbe number.", "Sunlight (AM1.5G) offers 61.1 mA/cm² above the band gap of 0.67 eV, of which a film 500 nm thick on a mirror, with no reflection at its front, absorbs 61.0. With only the radiative loss of a perfect absorber with that gap, a film's efficiency would be 22.5%. That is as uncertain as the absorption near the edge.", "The shift exceeds the gap that it corrects, so the strength of the absorption near the edge is uncertain. The 4f electrons of Pr are held in the core, so every transition from or to them is missing, and the real crystal can absorb light below these onsets. r²SCAN misplaces the f levels of La, so the transitions from or to them are unreliable.", "The remaining notes are on the crystal's structure and ground state.", "In r²SCAN, a gap as narrow as this crystal's is often half the real one, or less."]}, "run_times": {"this_property": ["Our DFT code, HSE06 single point with band energies, 2 runs (6 atoms, 135 k-points): 55 s (bands at 4 k-points) and 62 s (bands at 6 k-points) on 16 vCPUs.", "Our DFT code, r²SCAN single point with independent-particle optics, 2 runs (6 atoms, 320 k-points): 6 s (1 k-point for the optics, 30 empty bands) and 5.3 min (45 empty bands, k·p interpolation between the k-points) on 4 vCPUs (AMD EPYC).", "Together these used 53 vCPU-minutes."]}}